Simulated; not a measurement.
{"formula": "La2RhGa7", "space_group": "P-4m2", "property": "optical response and colour of a metal", "method": {"name": "r²SCAN", "program": "dft", "known_error": "In our tests on 21 metals, its reflectance near 633 nm missed the measured one by 4 percentage points in the median, but by 19 to 28 in copper, TiN and AuAl₂, and in an earlier test by 38 in VN."}, "notes": ["The spectrum is that of independent particles, without local fields or spin–orbit coupling. The free electrons' damping isn't calculated, but taken as 0.1 eV. The transitions between bands are smeared by 0.1 eV, and their lifetimes, which would smooth peaks and dips, are left out.", "A reflectance is a flat surface's at normal incidence, and the colour is that of its mirror reflection in daylight. They and ε are means over polarisations. The film is free-standing and has that mean ε, and the sunlight is AM1.5G. The sphere is far smaller than the wavelength, and a value for a range is a mean over photon energy.", "r²SCAN misplaces the f levels of La, so the transitions from or to them are unreliable.", "The lowest plasmon is taken as the first energy at which ε₁ rises through zero with an ε₂ under 2, or under 5 if that zero is sharp. The strongest peak of energy loss can lie far higher. Over 8 eV ε₁ often grazes zero, so the plasmon can be many eV wide, and another zero could have counted. Its energy hasn't been tested against measurement."], "structure": {"cell": {"a": 4.317, "c": 10.582}, "sites": [["La", "2g", 0, 0.5, 0.2469], ["Rh", "1a", 0, 0, 0], ["Ga", "1b", 0.5, 0.5, 0], ["Ga", "1c", 0.5, 0.5, 0.5], ["Ga", "1d", 0, 0, 0.5], ["Ga", "2g", 0, 0.5, 0.6366], ["Ga", "2g", 0, 0.5, 0.8757]], "relaxed_in": "r²SCAN", "starting_structure": "a calculated one from the Alexandria database"}, "values": {"unscreened_plasma_energy_of_free_electrons_eV": 3.3, "least_unscreened_plasma_energy_over_polarisations_eV": 2.43, "polarisation_of_plasmon_and_onset": "across c", "lowest_plasmon_eV": 13.68, "interband_onset_eV": null, "reflectance_percent": {"450 nm": 56, "550 nm": 63, "633 nm": 65, "650 nm": 65}, "permittivity_at_633_nm": {"ε1": -6.6, "ε2": 34}, "interband_ε2": {"0.5 eV": 71, "0.75 eV": 41, "1 eV": 44, "1.25 eV": 34, "1.5 eV": 34, "2 eV": 32, "3 eV": 15, "5 eV": 8.3}, "plasmonic_quality_−ε1/ε2_at_633_nm": 0.19, "colour_CIELAB": {"L*": 83, "a*": 0, "b*": 6, "C*": 6}, "sunlight_absorbed_by_an_opaque_piece_percent": 38, "daylight_through_a_10_nm_film_percent": 17, "width_of_hyperbolic_range_eV": 0.0, "absorption_of_a_small_sphere_in_water_um2_per_um3": {"400 to 700 nm": 13, "700 to 1350 nm": 3.8}, "mean_interband_ε2_from_800_to_2500_nm": 42}, "ground_state": {"method": "r²SCAN", "program": "dft", "energy_above_hull_meV_per_atom": 62, "magnetic_order": "none"}, "notes_on_the_results": {"notes": ["The free electrons' plasma energy is 3.30 eV (3.7 across c and 2.4 along c). The plasmon is given for light polarised across c, where the crystal conducts best. That polarisation's ε₁ first rises through zero at 1.26 eV, but with an ε₂ of 31 that is too damped to count as a plasmon. The lowest zero that is sharp, or has little loss, is the plasmon at 13.68 eV.", "For light polarised across c, the ε₂ of the transitions between bands is already over 1 at 0.3 eV, the lowest energy that is looked at, so no onset is given. A clear window, in which it stays under 1 just above the plasmon, is looked for only where the plasmon lies under 5 eV.", "At 633 nm, depending on the polarisation, it reflects 66% across c and 63% along c, a contrast of 4 points by the unrounded values.", "The absorption of a small sphere of it in water has no strong, clear peak between 0.5 and 5 eV, but rises to 63 μm² per μm³ by 5 eV. The sphere's plasmon needs ε₁ near −3.5 and a small ε₂.", "From 0.3 eV, the lowest energy that is looked at, to 1.25 eV, ε₁ is negative for one polarisation and positive for another, and that is the widest of several such stretches. But to count as hyperbolic it has to be larger in size than ε₂ in both, and no such range is 0.05 eV wide. Within that stretch it comes nearest at 0.70 eV, where ε is −18 + 49i across c and 16 + 43i along c."]}, "run_times": {"this_property": ["r²SCAN single point with independent-particle optics (10 atoms, 294 k-points, 147-point k-mesh for the optics, 152 bands, k·p interpolation between the k-points): 80 s on 4 vCPUs (AMD EPYC)."]}}